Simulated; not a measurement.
{"formula": "PaPdSi", "space_group": "P3m1", "property": "Bader charges", "method": {"name": "r²SCAN, with Bader's analysis of the density", "program": "our DFT code", "known_error": "In our tests on over 100 crystals, our DFT code's and VASP's mean charges of an element differed by 0.01 e in the median, and by about 0.3 e at most, in perchlorates, where our DFT code's match a calculation with all the electrons."}, "notes": ["A Bader charge is not an oxidation state: in a salt it's usually smaller, and in an alloy it also counts how the atoms share the space.", "Our own script averages the atoms' charges, and gives any maximum of the density on a bond between two like atoms of a non-metal or metalloid to those atoms.", "Electrons between the atoms, as in an electride, count as an atom's unless the density has a maximum there.", "The values leave out spin–orbit coupling.", "The remaining notes are on the crystal's structure and ground state.", "Few compounds of Pa have been made, so a missing competing phase is likelier than usual.", "DFT can miss strong correlation in the 5f bands of protactinium, so the real states at the Fermi level may be quite different."], "values": {"mean_charges_e": {"Pa": 1.73, "Pd": -1.24, "Si": -0.49}, "mean_basin_volumes_Å3": {"Pa": 20.6, "Pd": 20.3, "Si": 17.3}}, "structure": {"cell": {"a": 4.218, "c": 3.779}, "sites": [["Pa", "1a", 0, 0, 0], ["Pd", "1b", "1/3", "2/3", 0.4743], ["Si", "1c", "2/3", "1/3", 0.5205]], "relaxed_in": "r²SCAN", "starting_structure": "a calculated one from the Open Quantum Materials Database"}, "ground_state": {"method": "r²SCAN", "program": "our DFT code", "energy_above_hull_meV_per_atom": 0, "magnetic_order": "none"}, "run_times": {"this_property": ["Our DFT code, r²SCAN single point with Bader charges (3 atoms, 4,374 k-points): 63 s on 4 vCPUs (Intel Xeon)."]}}